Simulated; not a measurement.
{"material": "Au(001) on TiSi₂(001) (C54 structure)", "family": "metal films on silicides and a germanide", "design": {"metal": "Au(001)", "substrate": "TiSi2(001)"}, "interface": "Au(001) on TiSi₂(001) (C54 structure)", "metal_structure": "fcc", "model": "A clean film on a clean face, at 0 K. It is strained to a common cell with at least six of its atoms to a layer, and never to a smaller one or a multiple of that, even where the two lattices match, so it usually meets the face at many different sites. The work of adhesion is the work to part them, or twice the metal's surface energy if that is less. The contact angle follows from it by the Young–Dupré equation.", "method": "r²SCAN+rVV10 with PAW at 450 eV, in the DFT code. The learned potential PET-MAD searched for the face's reconstruction and the film's placing, and DFT relaxed the lowest that it found, with the ceramic's lower half held and the film's outer layers rigid. There is no dipole correction. Each material's crystal and surface energy, and an insulator's band edges, were calculated once beforehand, and aren't among this design's timed runs.", "check_against_measurements": {"summary": "No measurement of wetting was found for these crystals, so the values are unchecked. On insulating oxides and halides, the same method's changes were 0.73 J/m² off, against 0.84 for predicting none.", "properties": {}}, "work_of_adhesion_J_per_m2": 2.76, "work_to_part_J_per_m2": 2.76, "work_to_part_before_sides_relax_J_per_m2": 2.99, "work_to_part_by_PET_MAD_J_per_m2": 2.21, "given_back_as_sides_relax_J_per_m2": {"film": 0.16, "ceramic": 0.08}, "contact_angle_degrees": 11, "metal_surface_energy_J_per_m2": 1.39, "ceramic_surface_energy_mean_of_both_faces_J_per_m2": 2.26, "first_layer_above_highest_ceramic_atom_angstrom": 2.19, "first_layer_to_nearest_ceramic_atom": {"Au–Si": {"least_angstrom": 2.43, "mean_angstrom": 2.67, "film_atoms": 12, "film_atoms_near_the_least": 10, "near_means_within_angstrom": 0.35}, "Au–Ti": {"least_angstrom": 2.63, "mean_angstrom": 2.88, "film_atoms": 12, "film_atoms_near_the_least": 6, "near_means_within_angstrom": 0.35}}, "in_the_top_angstrom_of_a_cell_of_the_bare_face": "1 Ti and 2 Si", "area_angstrom2": 97.9, "film_principal_strains": [0.0012, -0.0304], "angle_as_laid_between_film_shortest_in_plane_bond_and_face_shortest_repeat_degrees": 13.9, "k_mesh": [3, 2, 1], "crystals": ["TiSi₂ is indexed in Fddd, with a = 4.771 Å, b = 8.210 Å, c = 8.514 Å, as DFT relaxed it. It started from the Crystallography Open Database's entry 1532210, which PET-MAD relaxed first."], "structure_relaxed_by_PET_MAD": {"cell_angstrom": [[-7.099, 4.125, 0.0], [-2.443, -12.375, 0.0], [0.0, 0.0, 26.085]], "elements": ["Si", "Si", "Si", "Si", "Si", "Si", "Si", "Si", "Si", "Si", "Ti", "Ti", "Ti", "Ti", "Ti", "Ti", "Ti", "Ti", "Ti", "Ti", "Si", "Si", "Si", "Si", "Si", "Si", "Si", "Si", "Si", "Si", "Ti", "Ti", "Ti", "Ti", "Ti", "Si", "Si", "Si", "Si", "Si", "Si", "Si", "Si", "Si", "Si", "Ti", "Ti", "Ti", "Ti", "Ti", "Si", "Si", "Si", "Si", "Si", "Si", "Si", "Si", "Si", "Si", "Au", "Au", "Au", "Au", "Au", "Au", "Au", "Au", "Au", "Au", "Au", "Au", "Au", "Au", "Au", "Au", "Au", "Au", "Au", "Au", "Au", "Au", "Au", "Au", "Au", "Au", "Au", "Au", "Au", "Au", "Au", "Au", "Au", "Au", "Au", "Au", "Au", "Au", "Au", "Au", "Au", "Au", "Au", "Au", "Au", "Au", "Au", "Au"], "positions_angstrom": [[-3.575, -7.642, 5.513], [-5.926, -3.518, 5.513], [-1.178, -3.518, 5.513], [-3.529, 0.607, 5.513], [-8.323, -7.642, 5.513], [-3.617, -4.732, 5.513], [-5.968, -0.607, 5.513], [-1.22, -0.607, 5.513], [-6.014, -8.857, 5.513], [-8.365, -4.732, 5.513], [-5.97, -6.187, 5.5], [-1.222, -6.187, 5.5], [-3.573, -2.062, 5.5], [-5.924, 2.062, 5.5], [-3.619, -10.312, 5.5], [-3.595, -6.187, 7.63], [-5.946, -2.062, 7.63], [-1.198, -2.062, 7.63], [-3.549, 2.062, 7.63], [-8.343, -6.187, 7.63], [-5.99, -4.796, 7.63], [-1.243, -4.796, 7.63], [-3.593, -0.671, 7.63], [-5.944, 3.454, 7.63], [-3.64, -8.92, 7.63], [-8.299, -3.454, 7.63], [-3.551, -3.454, 7.63], [-5.902, 0.671, 7.63], [-1.154, 0.671, 7.63], [-5.948, -7.579, 7.63], [-2.434, -8.241, 9.801], [-4.753, -4.138, 9.802], [-7.119, 0.001, 9.752], [-2.373, -0.003, 9.781], [-7.169, -8.256, 9.756], [-2.356, -5.516, 9.766], [-4.717, -1.392, 9.769], [-7.057, 2.756, 9.743], [-4.761, -9.669, 9.771], [-7.127, -5.488, 9.764], [-4.832, -6.861, 9.767], [-7.165, -2.766, 9.76], [-2.427, -2.711, 9.768], [-4.789, 1.366, 9.736], [-2.467, -10.994, 9.773], [-2.338, -4.072, 11.9], [-4.903, -0.049, 11.906], [0.16, 0.044, 11.92], [-4.842, -8.307, 11.908], [-7.159, -4.129, 11.943], [-2.465, -6.766, 11.952], [-4.904, -2.695, 11.865], [-7.035, 1.482, 11.893], [-5.164, -10.994, 11.881], [-7.009, -6.787, 11.846], [-4.697, -5.604, 11.95], [-7.257, -1.469, 11.856], [-2.03, -1.381, 11.884], [-4.815, 2.633, 11.887], [-2.344, -9.682, 11.857], [-9.786, -0.492, 14.466], [-7.048, 0.249, 14.027], [-8.904, -3.2, 14.258], [-6.199, -2.448, 14.09], [-10.543, 2.209, 13.772], [-10.873, -6.37, 13.795], [-8.108, -5.908, 14.025], [-12.515, -1.017, 14.26], [-10.253, -9.277, 14.242], [-7.261, -8.592, 14.06], [-11.638, -3.695, 14.49], [-13.594, -7.292, 14.257], [-11.505, 0.75, 16.384], [-8.7, 1.364, 16.362], [-10.703, -2.094, 16.544], [-7.868, -1.404, 16.396], [-5.154, -0.696, 16.273], [-12.712, -5.568, 16.378], [-9.904, -4.949, 16.382], [-7.161, -4.165, 16.361], [-11.924, -8.291, 16.349], [-9.163, -7.623, 16.26], [-6.454, -6.914, 16.406], [-8.384, -10.348, 16.29], [-9.709, -0.379, 18.535], [-6.936, 0.308, 18.535], [-8.933, -3.129, 18.535], [-6.16, -2.442, 18.535], [-10.485, 2.371, 18.535], [-10.931, -6.566, 18.535], [-8.157, -5.879, 18.535], [-12.482, -1.067, 18.535], [-10.155, -9.316, 18.535], [-7.381, -8.629, 18.535], [-11.707, -3.816, 18.535], [-13.704, -7.254, 18.535], [-11.484, 0.652, 20.585], [-8.71, 1.34, 20.585], [-10.708, -2.098, 20.585], [-7.935, -1.41, 20.585], [-5.161, -0.723, 20.585], [-12.705, -5.535, 20.585], [-9.932, -4.848, 20.585], [-7.159, -4.16, 20.585], [-11.929, -8.285, 20.585], [-9.156, -7.598, 20.585], [-6.383, -6.91, 20.585], [-8.38, -10.348, 20.585]]}, "structure_relaxed_by_DFT": {"cell_angstrom": [[-7.099, 4.125, 0.0], [-2.443, -12.375, 0.0], [0.0, 0.0, 26.085]], "elements": ["Si", "Si", "Si", "Si", "Si", "Si", "Si", "Si", "Si", "Si", "Ti", "Ti", "Ti", "Ti", "Ti", "Ti", "Ti", "Ti", "Ti", "Ti", "Si", "Si", "Si", "Si", "Si", "Si", "Si", "Si", "Si", "Si", "Ti", "Ti", "Ti", "Ti", "Ti", "Si", "Si", "Si", "Si", "Si", "Si", "Si", "Si", "Si", "Si", "Ti", "Ti", "Ti", "Ti", "Ti", "Si", "Si", "Si", "Si", "Si", "Si", "Si", "Si", "Si", "Si", "Au", "Au", "Au", "Au", "Au", "Au", "Au", "Au", "Au", "Au", "Au", "Au", "Au", "Au", "Au", "Au", "Au", "Au", "Au", "Au", "Au", "Au", "Au", "Au", "Au", "Au", "Au", "Au", "Au", "Au", "Au", "Au", "Au", "Au", "Au", "Au", "Au", "Au", "Au", "Au", "Au", "Au", "Au", "Au", "Au", "Au", "Au", "Au"], "positions_angstrom": [[-3.575, -7.642, 5.513], [-5.926, -3.518, 5.513], [-1.178, -3.518, 5.513], [-3.529, 0.607, 5.513], [-8.323, -7.642, 5.513], [-3.617, -4.732, 5.513], [-5.968, -0.607, 5.513], [-1.22, -0.607, 5.513], [-6.014, -8.857, 5.513], [-8.365, -4.732, 5.513], [-5.97, -6.187, 5.5], [-1.222, -6.187, 5.5], [-3.573, -2.062, 5.5], [-5.924, 2.062, 5.5], [-3.619, -10.312, 5.5], [-3.595, -6.187, 7.63], [-5.946, -2.062, 7.63], [-1.198, -2.062, 7.63], [-3.549, 2.062, 7.63], [-8.343, -6.187, 7.63], [-5.99, -4.796, 7.63], [-1.243, -4.796, 7.63], [-3.593, -0.671, 7.63], [-5.944, 3.454, 7.63], [-3.64, -8.92, 7.63], [-8.299, -3.454, 7.63], [-3.551, -3.454, 7.63], [-5.902, 0.671, 7.63], [-1.154, 0.671, 7.63], [-5.948, -7.579, 7.63], [-2.438, -8.234, 9.824], [-4.752, -4.144, 9.823], [-7.122, 0.003, 9.771], [-2.374, -0.002, 9.804], [-7.167, -8.257, 9.772], [-2.358, -5.519, 9.772], [-4.709, -1.402, 9.784], [-7.065, 2.749, 9.758], [-4.749, -9.689, 9.783], [-7.123, -5.501, 9.776], [-4.83, -6.858, 9.773], [-7.167, -2.748, 9.779], [-2.441, -2.693, 9.781], [-4.782, 1.373, 9.758], [-2.479, -10.978, 9.783], [-2.354, -4.064, 11.927], [-4.907, -0.058, 11.935], [0.158, 0.052, 11.936], [-4.831, -8.315, 11.931], [-7.151, -4.128, 11.977], [-2.445, -6.743, 11.961], [-4.916, -2.719, 11.869], [-7.031, 1.466, 11.895], [-5.174, -11.013, 11.927], [-7.013, -6.805, 11.843], [-4.728, -5.631, 11.959], [-7.272, -1.443, 11.859], [-2.025, -1.367, 11.925], [-4.815, 2.654, 11.899], [-2.289, -9.663, 11.87], [-9.723, -0.454, 14.498], [-6.986, 0.328, 14.092], [-8.968, -3.229, 14.264], [-6.26, -2.409, 14.085], [-10.582, 2.184, 13.783], [-10.822, -6.344, 13.794], [-8.04, -5.905, 14.068], [-12.447, -0.961, 14.272], [-10.336, -9.223, 14.252], [-7.34, -8.643, 14.118], [-11.707, -3.727, 14.512], [-13.51, -7.326, 14.261], [-11.506, 0.762, 16.364], [-8.703, 1.365, 16.356], [-10.708, -2.096, 16.505], [-7.867, -1.417, 16.369], [-5.154, -0.688, 16.226], [-12.717, -5.562, 16.37], [-9.916, -4.956, 16.359], [-7.166, -4.16, 16.321], [-11.931, -8.29, 16.401], [-9.169, -7.627, 16.228], [-6.46, -6.898, 16.375], [-8.386, -10.35, 16.258], [-9.712, -0.382, 18.447], [-6.938, 0.306, 18.447], [-8.936, -3.132, 18.447], [-6.162, -2.444, 18.447], [-10.487, 2.368, 18.447], [-10.933, -6.569, 18.447], [-8.16, -5.882, 18.447], [-12.485, -1.069, 18.447], [-10.157, -9.319, 18.447], [-7.384, -8.632, 18.447], [-11.709, -3.819, 18.447], [-13.706, -7.257, 18.447], [-11.486, 0.649, 20.497], [-8.713, 1.337, 20.497], [-10.71, -2.101, 20.497], [-7.937, -1.413, 20.497], [-5.164, -0.726, 20.497], [-12.708, -5.538, 20.497], [-9.934, -4.85, 20.497], [-7.161, -4.163, 20.497], [-11.932, -8.288, 20.497], [-9.158, -7.6, 20.497], [-6.385, -6.913, 20.497], [-8.382, -10.35, 20.497]]}, "run_times": ["search of a film's placings with PET-MAD (108 atoms): 66 s on 16 vCPUs (AMD EPYC).", "r²SCAN+rVV10 relaxation of a slab, 5 runs (48 to 108 atoms): 53 to 301 s each on 16 vCPUs (AMD EPYC, Intel Xeon)."]}